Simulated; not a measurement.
{"title": "A matched pair for the selective deposition of HfO₂: Hf(NMe₂)₄, with aniline as the inhibitor, on Cu(110) and on HfO₂", "precursor": "Hf(NMe₂)₄ [tetrakis(dimethylamido)hafnium]", "inhibitor": "aniline", "co-reactant": "H₂O [water]", "series": ["Selective deposition: Hf(NMe₂)₄ [tetrakis(dimethylamido)hafnium], after aniline, on two surfaces. The first is each member in turn, and the second is amorphous HfO₂ with 6.7 OH per nm²"], "method": "Plane-wave PAW DFT, on periodic slabs. Learned potentials quenched any glass and proposed the poses and paths, and r²SCAN+rVV10 refined the lowest, so it gives the structures, bond lengths and charges. The other functionals' energies are single points on those structures, with hybrids only where the slab has a gap. A lower pose or path may exist, and only a few sorts of first reaction were searched. On a layer those were up to three sorts at what is left of the surface, and one attack on the inhibitor.", "known_errors": "Such calculations failed our test of whether they predict a measured selectivity. A kinetic rule, which we fixed beforehand, turned their energies into a call of growth on one surface, on the other, or with no selectivity. It was right for 22 of 50 published cases (44%), where always saying “no selectivity” is right for 25. Of the 25 selective cases it got 6 and had 3 backwards, and it called 9 of the other 25 selective. Where all the functionals agreed it was right for 19 of 38. On 24 further cases it got 11, as does that same guess. This tests the slabs, the energies and that rule together, and says nothing of any one energy's accuracy. The simpler comparisons of rates that are given here weren't tested themselves, and neither they nor the methods' agreement should be read as a forecast of whether or where a film grows. Each surface is one small, ideal patch, which is taken to stay as it is. A rate is that of the most reactive site that was found, however scarce, so a face with few such sites can seem as reactive as one with many. Steps, grain boundaries, dirt, later reactions, the precursor's decomposition in the gas and the growth of nuclei are left out, so a ratio of first steps' rates isn't a film's selectivity. This method's transition states missed our check against measurements: r²SCAN+rVV10 put 18 of 19, mostly of small molecules on silicon and metals, lower against the gas than experiments do, and was off by 0.38 eV on average (76% of their mean size, or 3.7 decades in a rate at 250 °C), and rev-vdW-DF2 by 0.30 eV (59%). A second check judged r²SCAN+rVV10's mean errors by pass marks that we fixed beforehand. Its measurements are mostly of small molecules, and its desorptions mostly of weakly bound ones, near 200 K. The 55 free-energy barriers to desorption from metals were 22% off, mostly too high, which passes, but is no better than guessing one value for all (rev-vdW-DF2 was 30% off, mostly too low, and misses). Without Au and Ag r²SCAN+rVV10's error is 32%, which would miss. The 31 on bare oxides and graphite were 18% off, which passes (rev-vdW-DF2 was 29% off, and misses). The 20 prefactors of desorption were 1.5 decades off, mostly too high, which only just passes, but is no better than guessing one value for all. The 16 free-energy barriers to a first reaction on metals were 26% off, mostly too low, which misses (rev-vdW-DF2 was 26% off, mostly too low, and misses). The 14 free-energy barriers to a layer's decomposition on metals were 51% off, mostly too high, which misses, and is no better than guessing one value for all (rev-vdW-DF2 was 50% off, and misses). The worst was four times too high, in a perfect layer that left its fragments no free site, and 3 more layers gave no value. The 10 chances that a precursor reacts at a collision were 4.2 decades off, too high in 8, which misses, and is no better than guessing one value for all (rev-vdW-DF2 was 4.0 decades off, too high in 8, and misses). About half of those references are our estimates from the dose that saturates a face, whereas the calculation is for its best site. The 12 chances that H₂ or CH₄ reacts at a collision with a metal were 1.6 decades off, too high in 12, which passes (rev-vdW-DF2 was 1.0 decades off, too high in 10, and passes). The 43 full layers' densities were 27% off, which misses. On metals the outcome was right for 42 of 43 molecules that react on heating, and 18 of 27 that leave whole, which misses. Another 5 of its slowest cases hadn't ended. No rate was checked for a precursor of Mo, Ru or Hf, on a native oxide, or for any precursor on a layer.", "definitions": "Energies are electronic ones, in eV, with no zero-point term. A binding energy, a top and a reaction energy count from the surface and the molecule apart, and are negative where they lie lower. A reaction's top is its highest saddle, or what stands in for one, and its products may lie higher still. Its barrier is that top above the whole molecule's bound state, as it's given. No barrier was searched between that state and the gas or a path's start, so the desorption barrier is taken as the binding's size. A reaction's values are those of the site where its path was followed, and its product may lie lower at another. A table of the fastest reaction's rates takes each method's own fastest at each temperature. But on a layer each reaction's way in from the gas was followed too, and gives the top where it's the harder step. A layer's loss counts from the intact layer, with any co-reactant apart. It's that of one of the better-held molecules, so a weaker one may go sooner, and the last ones later. A method that has no value for it is given r²SCAN+rVV10's in the fates. Those and the uptakes are a freshly dosed layer's, before any co-reactant. A star marks what is bound to the surface, and ·H a molecule or ligand that has taken up a hydrogen.", "rates": {"about": "Rates are by transition-state theory, from each named method's energies on r²SCAN+rVV10's structures, with a value for each temperature. The spread is the range of the methods' logarithms. rev-vdW-DF2 and optB88-vdW are close kin, so their agreement shows little. Gases are ideal, with their translation, rigid rotation, symmetry number and spin. Calculated vibrations are r²SCAN+rVV10's harmonic ones, of the whole molecule and of the surface's light atoms that it engages. A small imaginary one counts as real, and any under 50 cm⁻¹ is raised to that. Estimated vibrations come from a rule of ours, which turns a gas's rigid motions into soft vibrations and is fitted to calculated ones, so their prefactors are only typical ones. On 919 calculated states, most of them outside that fit, it misses the free energy's thermal part by 12% on average (about 13-fold in a rate at 280 °C), and by far more with bulky ligands, so it's shifted to match a like calculated state where there is one. For a bulky precursor that is bonded or reacting on an insulator's layer, that shift instead comes from fits of ours to how tightly its structure is held, made on about 4,000 calculated states. With each face left out in turn, they miss those states' thermal part by 5% on average (about threefold in a rate at 250 °C). They're less sure in the most crowded states, and at a top that is no saddle. On a conductor's layer the same fits are used, and are less sure, since they were made on insulators. They're corrected there by half of their mean miss on the clean face, for that precursor or else for others. Every site is taken to cover 0.2 nm², to match the calculated one, to ignore its neighbours and to trap each molecule that strikes it while it's empty. Desorption follows from that by detailed balance. “At once” marks a constant over kT/h, about 10¹³ s⁻¹, where this theory fails and no spread is given. A reaction's rate is how fast an unreacted site is converted for good, if that were its only reaction. A product can fall back until its by-product leaves, or until a further step uses it up, which is assumed to take a second. Only the time that a site spends unreacted is counted, so a rate can exceed that step's. A layer's group that leaves as a molecule counts as lost only once it's in the gas. An H atom that splits off an arriving molecule on a metal is assumed not to return. The rate includes the wait for a molecule, so it can't exceed the collisions, and methods that all reach that limit may still differ on the barrier. Tunnelling, other conformers and a weakly bound molecule's free gliding are left out, so the spread isn't the whole error. These are single steps on an ideal face, and not rates of growth.", "celsius": [150, 250, 350], "pressures_Pa": {"precursor": 10, "inhibitor": 100, "co-reactant": 100}}, "surfaces": {"Cu(110)": {"is": "bare Cu(110)", "work_function_eV": {"r²SCAN+rVV10": 4.54}}, "HfO₂": {"is": "amorphous HfO₂ with 6.7 OH per nm²", "note": "This is one patch of 1.2 nm² of one glass, whose sites differ from each other and from other patches'.", "slab's_band_edges_from_the_vacuum_eV": {"r²SCAN+rVV10": {"highest_filled": -5.69, "lowest_empty": -1.4}, "HSE06-D3(BJ)": {"highest_filled": -6.39, "lowest_empty": -1.07}}}}, "precursor_on_the_clean_surfaces": {"HfO₂": {"cell": "1.19 nm², 105 atoms before the gas, 1×1 k-points and 540 eV", "doubts": ["Some of these results are doubtful; see the notes after them."], "whole_molecule": {"held_by": "1 bond between its Hf and the face's O, 1 bond between its N and the face's Hf and 1 hydrogen bond between its N and the face's H", "shortest_distances_Å": {"its Hf to the face's O": 2.13, "its N to the face's Hf": 2.33, "its N to the face's H": 1.88}, "its_most_stretched_bond": "Hf–N, by 11%", "bader_charge_of_the_bound_molecule_e": 0.07, "binding_energy_eV": {"r²SCAN+rVV10": -2.19, "rev-vdW-DF2": -1.83, "optB88-vdW": -2.14, "HSE06-D3(BJ)": -2.18, "ωB97M-V": -2.24, "spread": "0.41 eV (19%)"}, "vibrations": "calculated", "desorption": {"log10_rate_constant_per_second": {"r²SCAN+rVV10": [-2.5, 2.2, 5.5], "rev-vdW-DF2": [5.7, 8.3], "optB88-vdW": [-1.9, 2.7, 5.9], "HSE06-D3(BJ)": [-2.4, 2.3, 5.5], "ωB97M-V": [-3.2, 5.0]}}}, "fastest_reaction_by_r²SCAN+rVV10_at_250_C": {"equation": "O–H* + Hf(NMe₂)₄ → O–Hf(NMe₂)₃* + HNMe₂", "doubts": ["Some of these results are doubtful; see the notes after them."], "sort": "exchange of its NMe₂ with the face's O–H", "lengths_at_its_top_Å": {"O–H, parting": 1.1, "Hf–O, forming": 2.56}, "desorption_barrier_of_the_by_product_eV": {"r²SCAN+rVV10": 1.08, "rev-vdW-DF2": 0.94, "optB88-vdW": 1.08, "HSE06-D3(BJ)": 0.92, "ωB97M-V": 1.17, "spread": "0.25 eV (23%)"}, "vibrations": "calculated and estimated", "notes_on_the_results": {"doubts": ["Another proposed path, which might be lower, came to nothing in DFT."]}}, "other_reactions": [{"equation": "Hf(NMe₂)₄ → HfC₈H₂₄N₄(H)*, with what it took from the face in brackets", "no_result": "DFT followed it, but its top, its product or its rate was unsound, so its values are left out. As calculated it wasn't clearly faster than those that are given, though it might be."}, {"equation": "Hf(NMe₂)₄ → Hf(NMe₂)₃* + NMe₂*", "no_result": "DFT followed it, but its top, its product or its rate was unsound, so its values are left out. As calculated it wasn't clearly faster than those that are given, though it might be."}], "notes_on_the_results": {"doubts": ["The face has rearranged under the bound molecule, in that 1 of its Hf–O bonds parted. The binding includes that, and no barrier to it was searched for."]}}, "Cu(110)": "It isn't given here."}, "inhibitor_on_the_clean_surfaces": {"Cu(110)": {"whole_molecule": {"held_by": "1 bond between its N and the face's Cu and 4 bonds between its C and the face's Cu", "shortest_distances_Å": {"its N to the face's Cu": 2.13, "its C to the face's Cu": 2.24}, "bader_charge_of_the_bound_molecule_e": -0.05, "binding_energy_eV": {"rev-vdW-DF2": -1.22, "optB88-vdW": -1.23}, "vibrations": "calculated", "desorption": {"log10_prefactor_per_second_at_250_C": 18.0, "log10_rate_constant_per_second": {"r²SCAN+rVV10": [2.4, 4.9], "rev-vdW-DF2": [4.4, 7.0, 8.8], "optB88-vdW": [4.2, 6.9, 8.7]}}}, "fastest_reaction_by_r²SCAN+rVV10_at_250_C": {"equation": "aniline → NHPh* + H*, by N–H scission", "doubts": ["Some of these results are doubtful; see the notes after them."], "sort": "scission of its N–H bond", "lengths_at_its_top_Å": {"N–H, parting": 1.49}, "bader_charge_of_the_gas's_atoms_at_its_end_e": -0.89, "reaction_energy_eV": {"r²SCAN+rVV10": -1.65, "rev-vdW-DF2": -0.96, "optB88-vdW": -0.92, "spread": "0.73 eV (44%)"}, "vibrations": "calculated", "log10_prefactor_per_second_at_250_C": 13.2, "notes_on_the_results": {"doubts": ["By r²SCAN+rVV10 at 250 °C its H could return within a second, so its rate holds only if that H is carried off.", "Its reaction energy is that of a lower form of the product, to which no way was calculated."]}}, "other_reactions": [{"equation": "aniline → C₆H₆N* + H*, by C–H scission", "r²SCAN+rVV10": {"reaction_energy_eV": -1.15}}]}, "HfO₂": {"cell": "1.19 nm², 105 atoms before the gas, 1×1 k-points and 540 eV", "whole_molecule": {"held_by": "1 bond between its N and the face's Hf and 1 hydrogen bond between its H and the face's O", "shortest_distances_Å": {"its N to the face's Hf": 2.45, "its H to the face's O": 1.93}, "bader_charge_of_the_bound_molecule_e": 0.05, "binding_energy_eV": {"r²SCAN+rVV10": -1.4, "rev-vdW-DF2": -1.18, "optB88-vdW": -1.42, "HSE06-D3(BJ)": -1.54}, "vibrations": "calculated", "desorption": {"log10_prefactor_per_second_at_250_C": 18.3, "log10_rate_constant_per_second": {"r²SCAN+rVV10": [3.1, 6.0, 8.0], "rev-vdW-DF2": [5.7, 8.1, 9.7], "optB88-vdW": [2.8, 5.8, 7.8], "HSE06-D3(BJ)": [1.4, 4.7, 6.9], "ωB97M-V": [1.9, 5.1, 7.2], "spread": [3.4, 2.8]}}}, "fastest_reaction_by_r²SCAN+rVV10_at_250_C": {"equation": "OH* + aniline → NHPh* + H₂O", "sort": "condensation of its N–H with the face's O–H group", "lengths_at_its_top_Å": {"N–H, parting": 1.44, "H–O, forming": 1.11, "Hf–N, forming": 2.28}, "reaction_energy_with_the_by_product_in_the_gas_eV": {"r²SCAN+rVV10": 0.28, "rev-vdW-DF2": 0.39, "optB88-vdW": 0.29, "HSE06-D3(BJ)": 0.1, "ωB97M-V": 0.25, "spread": "0.29 eV (104%)"}, "desorption_barrier_of_the_by_product_eV": {"r²SCAN+rVV10": 0.63, "rev-vdW-DF2": 0.58, "optB88-vdW": 0.65, "HSE06-D3(BJ)": 0.58, "ωB97M-V": 0.6, "spread": "0.07 eV (11%)"}, "vibrations": "calculated", "log10_prefactor_per_second_at_250_C": 13.2}, "other_reactions": [{"equation": "aniline → aniline*, which only swaps a proton with the face", "doubts": ["Some of these results are doubtful; see the notes after them."], "r²SCAN+rVV10": {"reaction_energy_eV": -1.37}, "notes_on_the_results": {"doubts": ["At 250 °C its product mostly falls back.", "Its saddle is very loose, or another motion's.", "Bonds other than its own changed too, and the energies include that.", "Its product is the whole molecule again, so its energy is no scission's, and its rate is only that of the swap."]}}]}}, "inhibitor_layers": {"Cu(110)": {"form": "a layer of C₆H₆N from aniline, held by N–Cu and C–Cu bonds (aniline → C₆H₆N* + ½ H₂)", "molecules_in_the_cell": 4, "molecules_per_nm2": 3.7, "height_Å": 5.0, "bonds_to_the_face": {"N–Cu": {"for_each_molecule": 2.0, "mean_Å": 1.98}, "C–Cu": {"for_each_molecule": 0.8, "mean_Å": 2.29}}, "share_of_the_face_hidden_from_above": 0.97, "widest_opening_from_above_Å": 0.5, "widest_opening_with_one_missing_Å": 3.6, "energy_of_adding_the_first_eV": {"r²SCAN+rVV10": -1.42, "rev-vdW-DF2": -0.94, "optB88-vdW": -0.98, "spread": "0.48 eV (34%)"}}, "HfO₂": {"form": "a layer of C₆H₆N from aniline, held by N–Hf bonds, in place of some of the face's OH (aniline + OH* → C₆H₆N* + H₂O)", "molecules_in_the_cell": 5, "molecules_per_nm2": 4.2, "height_Å": 4.2, "bonds_to_the_face": {"N–Hf": {"for_each_molecule": 1.6, "mean_Å": 2.26}}, "share_of_the_face_hidden_from_above": 0.95, "widest_opening_from_above_Å": 1.2, "widest_opening_with_one_missing_Å": 2.3, "face's_protons_left_in_the_cell": {"O–H": 3}, "energy_of_adding_the_first_eV": {"r²SCAN+rVV10": 0.23, "rev-vdW-DF2": 0.34, "optB88-vdW": 0.24, "HSE06-D3(BJ)": 0.04, "ωB97M-V": 0.19, "spread": "0.30 eV (130%)"}, "loss_by_heat": {"equation": "C₆H₆N* + H* → aniline", "doubts": ["Some of these results are doubtful; see the notes after them."], "reaction_energy_with_the_by_product_in_the_gas_eV": {"r²SCAN+rVV10": 1.11, "rev-vdW-DF2": 0.84, "optB88-vdW": 1.06, "HSE06-D3(BJ)": 1.26, "ωB97M-V": 1.13, "spread": "0.42 eV (38%)"}, "vibrations": "calculated and estimated", "log10_rate_per_molecule_per_second": {"r²SCAN+rVV10": [4.8, 6.9], "rev-vdW-DF2": [6.7, 8.0], "optB88-vdW": [0.9, 4.2, 6.4], "HSE06-D3(BJ)": [0.2, 3.6, 5.9], "ωB97M-V": [0.3, 3.7, 6.0]}, "notes_on_the_results": {"doubts": ["A stretch of its way has no located saddle, and a higher one may lie there.", "Its top has no imaginary vibration among the atoms that were moved, so it's very flat, or needs more of the face to move.", "The layer is crowded, in that its weakest molecule gains 0.5 eV less than a lone one in r²SCAN+rVV10. Any one molecule's loss can relieve that, so a fast loss may only thin the layer."]}}, "loss_by_H₂O": {"equation": "C₆H₆N* + H₂O → aniline + OH*", "doubts": ["Some of these results are doubtful; see the notes after them."], "reaction_energy_with_the_by_product_in_the_gas_eV": {"r²SCAN+rVV10": -0.2, "rev-vdW-DF2": -0.23, "optB88-vdW": -0.03, "HSE06-D3(BJ)": 0.04, "ωB97M-V": -0.04, "spread": "0.27 eV (135%)"}, "vibrations": "calculated", "log10_rate_per_molecule_per_second": {"r²SCAN+rVV10": [4.2, 4.4, 4.0], "rev-vdW-DF2": [3.8, 3.4, 3.1], "optB88-vdW": [4.4, 4.0, 3.7], "HSE06-D3(BJ)": [3.1, 2.9, 2.7], "ωB97M-V": [3.3, 3.4, 3.1]}, "notes_on_the_results": {"doubts": ["A stretch of its way has no located saddle, and a higher one may lie there.", "One of its bonds parts where no saddle was located, so its saddle is that of another stage.", "The layer is crowded, in that its weakest molecule gains 0.5 eV less than a lone one in r²SCAN+rVV10. Any one molecule's loss can relieve that, so a fast loss may only thin the layer."]}}, "notes_on_the_results": {"doubts": ["At 200 °C, with the inhibitor at 100 Pa and what it gives off at 0.1 Pa, this layer's free energy is about 1.2 eV a cell above that of the clean face, by r²SCAN+rVV10 and a lone molecule's thermal terms. So it would fill only with more of the inhibitor, or less of that gas."]}}}, "precursor_on_a_full_layer": {"Cu(110)": {"whole_molecule": {"held_by": "no bond or hydrogen bond, going by distances", "shortest_distances_Å": {"its Hf to an inhibitor's H": 3.21}, "height_of_its_Hf_above_the_undisturbed_layer's_highest_heavy_atom_Å": 2.2, "bader_charge_of_the_bound_molecule_e": 0.01, "binding_energy_eV": {"r²SCAN+rVV10": -0.79, "rev-vdW-DF2": -0.66, "optB88-vdW": -1.02, "spread": "0.36 eV (46%)"}, "vibrations": "estimated", "desorption": {"log10_prefactor_per_second_at_250_C": 19.1, "log10_rate_constant_per_second": {"r²SCAN+rVV10": [11.0, 12.5, "at once"], "rev-vdW-DF2": [12.6, "at once", "at once"], "optB88-vdW": [8.3, 10.4, 11.8], "spread": [null, null]}}}, "fastest_reaction_by_r²SCAN+rVV10_at_250_C": {"equation": "Hf(NMe₂)₄ → C₈H₂₃HfN₄* + H*, by C–H scission", "doubts": ["Some of these results are doubtful; see the notes after them."], "sort": "scission of one of its C–H bonds", "lengths_at_its_top_Å": {"C–H, parting": 1.85}, "reaction_energy_eV": {"r²SCAN+rVV10": 0.02, "rev-vdW-DF2": 0.19, "optB88-vdW": -0.19, "spread": "0.38 eV"}, "vibrations": "estimated", "log10_prefactor_per_second_at_250_C": 10.1, "notes_on_the_results": {"doubts": ["By r²SCAN+rVV10 at 250 °C its H could return within a second, so its rate holds only if that H is carried off."]}}, "other_reactions": [{"equation": "Hf(NMe₂)₄ → Hf(NMe₂)₃* + NMe₂*", "doubts": ["Some of these results are doubtful; see the notes after them."], "r²SCAN+rVV10": {"reaction_energy_eV": 0.45}, "notes_on_the_results": {"doubts": ["Its saddle wasn't followed down to the reactants and the products."]}}, {"equation": "[C₆H₅N]H* + Hf(NMe₂)₄ → [C₆H₅N]Hf(NMe₂)₃* + HNMe₂, where the inhibitor's group is in square brackets", "doubts": ["Some of these results are doubtful; see the notes after them."], "r²SCAN+rVV10": {"reaction_energy_with_the_by_product_in_the_gas_eV": 1.04}, "notes_on_the_results": {"doubts": ["Its saddle wasn't followed down to the reactants and the products."]}}]}}, "precursor_on_a_layer_with_one_molecule_missing": {"Cu(110)": {"whole_molecule": {"held_by": "bonding of its Hf to an inhibitor's N and bonding of its N to the face's Cu", "shortest_distances_Å": {"its N to the face's Cu": 2.1, "its Hf to an inhibitor's N": 2.41}, "height_of_its_Hf_above_the_undisturbed_layer's_highest_heavy_atom_Å": -1.4, "bader_charge_of_the_bound_molecule_e": 0.08, "binding_energy_eV": {"r²SCAN+rVV10": -1.68, "rev-vdW-DF2": -1.12, "optB88-vdW": -1.57, "spread": "0.56 eV (33%)"}, "vibrations": "estimated", "desorption": {"log10_prefactor_per_second_at_250_C": 24.4, "log10_rate_constant_per_second": {"r²SCAN+rVV10": [5.1, 8.8, 11.3], "rev-vdW-DF2": [11.8, "at once", "at once"], "optB88-vdW": [6.4, 9.8, 12.1], "spread": [6.7, null, null]}}}, "fastest_reaction_by_r²SCAN+rVV10_at_250_C": {"equation": "Hf(NMe₂)₄ → C₈H₂₃HfN₄* + H*, by C–H scission", "doubts": ["Some of these results are doubtful; see the notes after them."], "sort": "scission of one of its C–H bonds", "lengths_at_its_top_Å": {"C–H, parting": 1.78}, "reaction_energy_eV": {"r²SCAN+rVV10": -0.95, "rev-vdW-DF2": -0.56, "optB88-vdW": -0.98, "spread": "0.42 eV (44%)"}, "vibrations": "estimated", "log10_prefactor_per_second_at_250_C": 15.0, "notes_on_the_results": {"doubts": ["By r²SCAN+rVV10 at 250 °C its H could return within a second, so its rate holds only if that H is carried off."]}}, "other_reactions": [{"equation": "Hf(NMe₂)₄ → Hf(NMe₂)₃* + NMe₂*", "r²SCAN+rVV10": {"reaction_energy_eV": -1.1}, "notes_on_the_results": {"doubts": ["At 250 °C its product mostly falls back."]}}, {"equation": "[C₆H₅N]H* + Hf(NMe₂)₄ → [C₆H₅N]Hf(NMe₂)₃* + HNMe₂, where the inhibitor's group is in square brackets"}]}}, "comparison": {"about": "These are calculated steps on ideal slabs, and no forecast of whether or where a film grows, even where the methods agree. A rule that we built on such steps called 22 of 50 published cases of selective deposition rightly (44%), where always saying “no selectivity” gets 25. What follows comes from the same states as the rates above. The precursor's uptake is how often an empty site gains it for at least a second. Where the bound molecule stays that long, every collision is assumed to count, less any that a calculated saddle before that state turns back. Otherwise it's the collisions times the chance of its likeliest reaction that leaves its central atom there. It has a range where a product can fall back or carry that atom off, or where the whole molecule, if it ignored its neighbours, would fill most sites but leaves within a second, as the further step that uses that state up takes a second or no time. Where r²SCAN+rVV10 has a by-product leave within that second, its calculated exit is the further step, and gives no range. By our own criterion the inhibitor stays where a lone molecule takes the layer's form within 100 s at 100 Pa, and then can't return to the gas within a second. A form that loses an H to a metal, or an acidic one to a bare metallic nitride's N or a metal's adsorbed O (whose hop to the metal is assumed), stays instead unless it's over 0.2 eV uphill in free energy, with that H adsorbed or gone as H₂ at 0.1 Pa, and always where we lack the H's energy. The layer is then taken to be complete, unless heat removes one of its molecules, or takes one over the top of a scission on a metal (other than a β hydrogen's), within a second, which may only thin it, and the precursor then has no rate. Nor has it where a form that wouldn't last crosses such a top, or loses one of two fragments other than H, sooner than it returns to the gas. Otherwise, where no form stays the surface is taken to be clean, though a few molecules may still break there, and where only another form does, whose layer wasn't calculated, the precursor has no rate. A layer is full by our own cut-off on what a further molecule gains, and a missing molecule's site is as it was before the inhibitor came. Further bonds, cross-links and reactions of a molecule's leftover ligands are left out, and only a few sorts of loss were searched. A form that has given off a by-product is assumed not to return, though on a hydroxylated oxide it might, by taking a neighbouring OH's proton.", "the_inhibitor's_fate": {"Cu(110)": {"note": "These leave out its decomposition, which has no calculated rate.", "r²SCAN+rVV10": ["stays unless it decomposes", "stays unless it decomposes", "stays unless it decomposes"], "rev-vdW-DF2": ["stays unless it decomposes", "stays unless it decomposes", "stays unless it decomposes"], "optB88-vdW": ["stays unless it decomposes", "stays unless it decomposes", "stays unless it decomposes"]}, "HfO₂": {"r²SCAN+rVV10": ["thins or decomposes", "thins or decomposes", "thins or decomposes"], "rev-vdW-DF2": ["thins or decomposes", "thins or decomposes", "thins or decomposes"], "optB88-vdW": ["thins or decomposes", "thins or decomposes", "thins or decomposes"], "HSE06-D3(BJ)": ["thins or decomposes", "thins or decomposes", "thins or decomposes"], "ωB97M-V": ["reacts too slowly to stay", "thins or decomposes", "thins or decomposes"]}}, "at_250_C": {"the inhibitor": "By r²SCAN+rVV10, on Cu(110) the inhibitor stays unless it decomposes, and on HfO₂ it thins or decomposes. On Cu(110) the layer's form lasts only if the H that it loses is carried off. On Cu(110) no rate is given for the layer's loss by heat or H₂O. On HfO₂ heat removes a better-held molecule of the layer in very roughly 10^-5 s (C₆H₆N* + H* → aniline, +1.1 eV). What that leaves can differ from the calculated gap. On HfO₂ H₂O removes a better-held molecule of the layer in very roughly 10^-4 s (C₆H₆N* + H₂O → aniline + OH*, -0.2 eV). What that leaves can differ from the calculated gap."}}, "run_times": {"about": "Measured hours of all the calculations that this pair draws on, most of which other records share. A card is a GPU.", "programs": ["dft", "dft", "PET-MAD-S 1.6.0", "simple-dftd3 1.7"], "r²SCAN+rVV10": {"core_hours": 1109.13}, "rev-vdW-DF2": {"core_hours": 146.71}, "optB88-vdW": {"core_hours": 133.86}, "HSE06-D3(BJ)": {"core_hours": 34.07, "card_hours": 0.3}, "ωB97M-V": {"core_hours": 98.83, "card_hours": 0.68}, "searches, and other runs": {"core_hours": 643.93, "card_hours": 0.4}}}